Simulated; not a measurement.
{"formula": "YUPu2N4", "space_group": "P2/m", "property": "band gap", "method": {"name": "HSE06, without phonons or spin–orbit coupling", "program": "dft", "known_error": "In our tests HSE06 left no gap in two magnets that are measured to have one of about 1 eV or more."}, "notes": ["The calculation keeps the crystal's symmetry, so it could miss a gap that needs orbitals or charges to order, or atoms to pair.", "The remaining notes are on the crystal's structure and ground state.", "A partly filled 5f shell has several states in r²SCAN, and a calculation can end in one that is up to 0.1 eV per atom above the lowest, with another gap and another ranking of the magnetic orders. In our tests, r²SCAN's volumes for metals with moments on uranium, plutonium or americium ran from 6% too small to 15% too large. In our tests against measurement, r²SCAN bound U₂N₃ too strongly, by 0.12 to 0.15 eV per atom, though it had UN's formation energy right.", "The ground state's moments on uranium and plutonium are the spins alone, without the orbital moments that spin–orbit coupling brings. The real moments on uranium and plutonium, and their order, may be quite different, and in many such metals they vanish.", "r²SCAN can give a metal moments that are too large, or that the real one lacks, and can choose the wrong order."], "caution": "The crystal's structure or ground state is in some doubt; see the notes after the results.", "structure": {"cell": {"a": 6.097, "b": 3.485, "c": 5.977, "beta": 108.93}, "sites": [["Y", "1a", 0, 0, 0], ["U", "1f", 0, 0.5, 0.5], ["Pu", "1e", 0.5, 0.5, 0], ["Pu", "1g", 0.5, 0, 0.5], ["N", "2m", 0.22, 0, 0.7282], ["N", "2n", 0.2264, 0.5, 0.2607]], "relaxed_in": "r²SCAN", "starting_structure": "a calculated one from the Alexandria database"}, "values": {"band_gap_eV": 0.0}, "ground_state": {"method": "r²SCAN", "program": "dft", "energy_above_hull_meV_per_atom": 0, "band_gap_eV": 0.0, "band_gap_with_spin_orbit_eV": 0.0, "magnetic_order": "ferromagnetic", "kind_of_order_is_decided_in_this_method": false}, "notes_on_the_results": {"notes": ["Neither spin has a gap at the Fermi level in HSE06.", "The remaining notes are on the crystal's structure and ground state.", "The magnetic order is undecided, since the lowest states are too close to rank with confidence.", "DFT can miss strong correlation in the 5f bands of uranium and plutonium, so the real states at the Fermi level may be quite different.", "Spin–orbit coupling takes the ground state's density of states at the Fermi level from 0.40 to 0.59 per eV per atom. So large a change may come from a sharp peak, and is then unreliable."]}, "run_times": {"this_property": ["HSE06 single point with band energies, 2 runs (8 atoms, 128 k-points, bands at 9 k-points, spin-polarised): 13 to 23 min each on 16 vCPUs (Intel Xeon).", "PBEsol+U single point, 3 runs (8 atoms, 30 k-points, spin-polarised): 15 to 36 s each on 4 vCPUs (Intel Xeon), summing to 68 s.", "PBEsol+U search for the lowest filling of the orbitals (8 atoms, 30 k-points, spin-polarised, light settings): 2.8 min on 4 vCPUs (Intel Xeon).", "HSE06 single point with band energies, with its SCF unconverged, 4 runs (8 atoms, 128 k-points, bands at 9 k-points, spin-polarised): 2.3 to 9.3 min each on 16 vCPUs (Intel Xeon), summing to 18 min.", "Together these used 15 vCPU-hours."]}}